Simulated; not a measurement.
{"formula": "SrTiSi2O7", "space_group": "Cmcm", "property": "lattice thermal conductivity", "of": {"temperature_K": 300}, "method": {"name": "the phonons' Boltzmann equation with three-phonon, four-phonon and isotope scattering, and wave-like tunnelling between branches, on forces from r²SCAN", "program": "The DFT code, phono3py 4.13 and FourPhonon 1.3, with our own scripts for the force constants", "known_error": "In our test of r²SCAN near 300 K on 44 crystals that are bonded in three dimensions, it lay typically 13% above single crystals' measured values and 50% above polycrystals', and one in ten was off by a factor of 2."}, "notes": ["The crystal is taken as perfectly ordered, and any mixing of its elements on one kind of site, as in a solid solution, would usually lower the conductivity, and greatly if their masses differ widely.", "The conductivity is a mean over directions, for the perfect lattice as it is at 0 K, whether or not that survives to this temperature.", "The force constants were fitted to the forces in 64 randomly displaced supercells, with Born charges found by perturbation theory with r²SCAN.", "The strongest bonds set the cubic forces' share, which says little of a loosely held atom.", "The carriers' medians are weighted by the heat that each mode carries, and that of the free path needn't be the product of the other two. These medians follow whichever modes still carry the heat, so more scattering can raise them.", "The carriers' speed along a direction is only its part that way, and the figures that name no direction are of the mean.", "Branches are counted from the lowest at each wavevector.", "The phonons' mesh has 378 wavevectors, and a listed mode's share of the heat is that of all its equivalent wavevectors together. The modes nearest Γ also stand for the longer waves that the mesh misses, so their shares, and those of the lowest frequencies, depend on the mesh. The four-phonon rates are sampled at random, so the lifetime and share of a mode that is scattered mostly that way can be far off.", "Tunnelling between branches is in the conductivity, and is left out of the shares of the heat and of the medians.", "The grains' walls are taken to scatter every phonon. The values by axis within one grain have the bulk crystal's tunnelling.", "An element's sites are numbered in the order in which the structure lists them.", "Wavevectors q are in the reciprocal axes of the conventional cell. After ≡ comes the shortest equivalent one.", "The remaining notes are on the crystal's structure and ground state.", "In a wide-gap oxide of Ti, V, Nb, Ta, Mo or W, the gap in r²SCAN is typically 0 to 15% below the measured edge of absorption, by our tests."], "structure": {"cell": {"a": 5.352, "b": 14.462, "c": 7.083}, "sites": [["Sr", "4c", 0, 0.3011, 0.25], ["Ti", "4c", 0, 0.6085, 0.25], ["Si", "8f", 0, 0.1092, 0.5251], ["O", "4a", 0, 0, 0], ["O", "4c", 0, 0.4934, 0.25], ["O", "4c", 0, 0.8606, 0.25], ["O", "16h", 0.25, 0.154, 0.0622]], "relaxed_in": "r²SCAN", "starting_structure": "a calculated one from the Materials Project"}, "values": {"conductivity_W_per_m_K": 4.3, "conductivity_by_axis_W_per_m_K": {"a": 5.4, "b": 2.2, "c": 5.2}, "isotopically_pure_conductivity_W_per_m_K": 4.3, "conductivity_in_100_nm_grains_W_per_m_K": 3.6, "conductivity_by_axis_within_one_100_nm_grain_W_per_m_K": {"a": 4.6, "b": 1.8, "c": 4.4}, "frequency_below_which_heat_is_carried_in_100_nm_grains_cm-1": {"50%": 117, "90%": 441}, "percent_of_heat_by_the_lowest_three_branches_in_100_nm_grains": 41, "lattice_thermal_diffusivity_mm2_per_s": 1.9, "isochoric_heat_capacity_MJ_per_m3_K": 2.25, "heat_carriers": {"median_free_path_nm": 6.1, "median_speed_km_per_s": 3.2, "median_lifetime_ps": 2.5, "percent_of_heat_capacity_that_carries_half_the_heat": 2.9}, "heat_carriers_along_the_best_direction": {"median_speed_km_per_s": 2.9, "median_lifetime_ps": 1.9, "percent_of_heat_capacity_that_carries_half_the_heat": 1.8}, "heat_carriers_along_the_worst_direction": {"median_speed_km_per_s": 2.7, "median_lifetime_ps": 5.1, "percent_of_heat_capacity_that_carries_half_the_heat": 0.29}, "frequency_below_which_heat_is_carried_cm-1": {"50%": 87, "90%": 395}, "percent_of_heat_by_frequency_cm-1": {"0 to 50": 18, "50 to 100": 36, "100 to 150": 10, "150 to 200": 7, "200 to 250": 4, "250 to 300": 5, "300 to 350": 7, "350 to 400": 3, "400 to 450": 2, "450 to 500": 3, "over 500": 5}, "percent_of_heat_by_branch": {"1": 15, "2": 18, "3": 17, "4": 3, "5": 2, "6": 2, "7 to 66": 44}, "modes_that_carry_the_most_heat": [{"branch": 3, "at": "q = (1/9, 0, 0)", "equivalent_wavevectors": 2, "frequency_cm-1": 55, "speed_km_per_s": 7.2, "lifetime_ps": 16, "percent_of_heat": 3.1}, {"branch": 3, "at": "q = (0, 0, 1/7)", "equivalent_wavevectors": 2, "frequency_cm-1": 58, "speed_km_per_s": 7.8, "lifetime_ps": 13, "percent_of_heat": 3.0}, {"branch": 3, "at": "q = (1/9, 0, 1/7)", "equivalent_wavevectors": 4, "frequency_cm-1": 74, "speed_km_per_s": 6.3, "lifetime_ps": 9.2, "percent_of_heat": 2.4}, {"branch": 2, "at": "q = (1/9, 0, 1/7)", "equivalent_wavevectors": 4, "frequency_cm-1": 48, "speed_km_per_s": 4.4, "lifetime_ps": 16, "percent_of_heat": 2.0}, {"branch": 3, "at": "q = (1/9, 1/3, 0)", "equivalent_wavevectors": 4, "frequency_cm-1": 64, "speed_km_per_s": 6.4, "lifetime_ps": 6.8, "percent_of_heat": 2.0}, {"branch": 2, "at": "q = (1/9, 1/3, 1/7)", "equivalent_wavevectors": 8, "frequency_cm-1": 52, "speed_km_per_s": 4.2, "lifetime_ps": 9.0, "percent_of_heat": 1.9}, {"branch": 3, "at": "q = (0, 1/3, 0)", "equivalent_wavevectors": 2, "frequency_cm-1": 49, "speed_km_per_s": 6.2, "lifetime_ps": 11, "percent_of_heat": 1.8}, {"branch": 1, "at": "q = (1/9, 1/3, 1/7)", "equivalent_wavevectors": 8, "frequency_cm-1": 48, "speed_km_per_s": 4.1, "lifetime_ps": 8.3, "percent_of_heat": 1.8}], "heat_capacity_weighted_anharmonic_linewidth_percent_of_frequency": 2.5, "cubic_forces_at_classical_thermal_displacements_percent_of_harmonic": 14, "four_phonon_percent_of_heat_carrying_phonons_scattering": 17, "tunnelling_percent_of_conductivity": 13}, "ground_state": {"method": "r²SCAN", "program": "dft", "energy_above_hull_meV_per_atom": 13, "magnetic_order": "none"}, "notes_on_the_results": {"notes": ["The conductivity would be 22% higher without four-phonon scattering, and 1% lower in the relaxation-time approximation.", "Our own correction for the longest sound waves, which phono3py's mesh samples poorly, gives 10% of the conductivity.", "Tunnelling isn't calculated again for the mean values without four-phonon scattering, with one isotope of each element and in grains, but is held at 0.57 W/(m K).", "By the fitted force constants, the lowest optical mode at Γ is 72 cm⁻¹, moving the atoms mostly along a, with 36% of its kinetic energy on O (29% on O4), 32% on Sr, 16% on Si and 15% on Ti; and the lowest mode of the waves that double the cell, at the zone-boundary point q = (1, 0, 0) ≡ (0, 1, 0), is 46 cm⁻¹, moving the atoms mostly along a, with 39% of its kinetic energy on O (25% on O4), 23% on Sr, 21% on Si and 16% on Ti. But a separate calculation by frozen waves gave 35 cm⁻¹ for the lowest mode of the waves that double the cell. So at least one of the two calculations is off there, and the conductivity may be too.", "A separate calculation of its harmonic spectrum, by frozen waves, found no imaginary mode at its own wavevectors."]}, "run_times": {"this_property": ["Drawing of randomly displaced supercells: 2 s on 4 vCPUs (AMD EPYC).", "r²SCAN single point, 62 runs: from 8 s (66 atoms, 6 k-points) to 28 s (110 atoms, 2×2×2 k-mesh) on 16 vCPUs (AMD EPYC), summing to 15 min.", "r²SCAN single point, 6 runs (66 atoms, 4 k-points): 20 to 26 s each on 4 vCPUs (AMD EPYC), summing to 2.2 min.", "r²SCAN DFPT permittivity and Born charges with their ground state (22 atoms, 48 k-points, further k-points of its own for the field's response): 3 s on one H100 GPU.", "phono3py and FourPhonon, phonon Boltzmann transport with three-phonon scattering and randomly sampled four-phonon processes, after a fit of force constants to given forces (22 atoms, 378 three-phonon q-points): 4.7 min on 16 vCPUs (AMD EPYC).", "Together these used 5.5 vCPU-hours and 3 s of an H100."]}}